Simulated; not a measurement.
{"formula": "SrLaO", "space_group": "C2/m", "property": "surface energy and work function", "of": {"face": "(0 0 1)", "termination": "LaO, with Sr at 0.21 Å, Sr at 1.89 Å, LaO at 2.09 Å and LaO at 4.06 Å beneath it as cut"}, "method": {"name": "r²SCAN+rVV10 on a slab", "program": "dft", "known_error": "In our r²SCAN tests on four faces of Fe and Ni, work functions were 0.25 to 1.0 eV too low, and Fe's mean surface energy matched measurement; other magnets' are untested."}, "notes": ["The slab was started in the crystal's magnetic order, and no other was tried at the face.", "The surface stress is rough: in our test on one face of a metal, it went from 0.8 to 1.9 N/m with the mesh and the thickness.", "The cut breaks 9.1 Sr–Sr (4.21 to 4.62 Å), 3.6 La–O (2.36 Å) and 3.6 Sr–La (4.30 Å) bonds per nm², for the two new faces together.", "The slab is bare and stoichiometric. A learned potential (PET-OMat) chose its cut and starting positions, from which r²SCAN+rVV10 relaxed it. A reconstruction may have been missed, and no other thickness was tried.", "The remaining notes are on the crystal's structure and ground state.", "Without a U, r²SCAN+rVV10 can turn an insulating oxide or halide with moments into a metal.", "r²SCAN+rVV10 can give a metal moments that are too large, or that the real one lacks, and can choose the wrong order."], "caution": "The crystal's structure or ground state is in some doubt; see the notes after the results.", "values": {"surface_energy_J_per_m2": 0.6, "work_function_eV": 2.34, "tensile_surface_stress_averaged_over_directions_N_per_m": 0.1, "outer_atoms_move_out_from_slab_middle_A": {"O": -0.01, "La": -0.07}}, "structure": {"cell": {"a": 26.379, "b": 4.157, "c": 8.178, "beta": 92.16}, "sites": [["Sr", "4i", 0.0631, 0, 0.35], ["Sr", "4i", 0.4285, 0, 0.1452], ["La", "4i", 0.2051, 0, 0.1171], ["La", "4i", 0.206, 0, 0.622], ["O", "4i", 0.2515, 0, 0.8754], ["O", "4i", 0.2497, 0, 0.3747]], "relaxed_in": "r²SCAN+rVV10", "starting_structure": "a calculated one from the Alexandria database", "slab": {"atoms": 24, "thickness_A": 16.3, "surface_cell": {"a": 4.16, "b": 13.35, "gamma": 81.0}}}, "ground_state": {"method": "r²SCAN+rVV10", "program": "dft", "energy_above_hull_meV_per_atom": 55, "magnetic_order": "ferrimagnetic", "kind_of_order_is_decided_in_this_method": false}, "notes_on_the_results": {"notes": ["Another cut of this face gives 0.61 J/m².", "The remaining notes are on the crystal's structure and ground state.", "The magnetic order is undecided, since a rougher run with opposed spins, which are slight within the atomic spheres, ended near or below parallel spins and wasn't followed up."]}, "run_times": {"this_property": ["The learned potential PET-OMat, first guess at the structure, which DFT may not use (12 atoms): 16 s on 4 vCPUs (AMD EPYC).", "The learned potential PET-OMat, screening and relaxations of candidate slabs, 3 runs (at most 96 atoms): from 82 s (1 face) to 8.2 min (13 faces) on 16 vCPUs (AMD EPYC), summing to 13 min.", "r²SCAN+rVV10 relaxation in a fixed cell, 7 runs (spin-polarised, cell with vacuum): from 49 s (12 atoms, 45 k-points, 4 steps) to 6.8 min (24 atoms, 27 k-points, 7 steps) on 16 vCPUs (AMD EPYC), summing to 28 min.", "r²SCAN+rVV10 single point, 9 runs (spin-polarised): from 71 s (12 atoms, 91 k-points, cell with vacuum) to 8.4 min (24 atoms, 52 k-points, cell with vacuum) on 16 vCPUs (AMD EPYC), summing to 48 min.", "Together these used 24 vCPU-hours.", "These runs were for 6 cuts of its faces together."]}}